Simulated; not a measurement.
{"property": "hyperfine couplings of a paramagnetic defect, as ESR and ENDOR would see them", "host": "silicon", "formula": "Si", "defect": "Ge on a site of Si next to a vacancy of Si", "symbol": "Ge_Si–v_Si", "charge": 1, "spin_S": "1/2", "method": "Every coupling is calculated by DFT, and not measured, in the plane-wave PAW program VASP 6.6.1 (a patched build), with the tensors as in Szász, Hornos, Marsman and Gali (Phys. Rev. B 88, 075202). Each is under its method's name: the screened hybrid HSE06; DD-PBE0, an unscreened hybrid with a share of 1/ε∞ = 0.089 of exact exchange (with ε∞ from HSE06 in our DFT code); the meta-GGA r²SCAN; or the GGA PBEsol. With less exact exchange a trapped carrier tends to spread further. The cell has 216 sites, on r²SCAN's lattice from our DFT code, with the Γ point alone, a cutoff of 280 eV and the PAW files Ge_GW and Si_GW. The starting structure and the spin came from an earlier search over sites, shapes and spins, in r²SCAN and HSE06 in our DFT code. HSE06 relaxed it at that spin, aiming at forces under 0.05 eV/Å. Each method was then made self-consistent at that one structure and spin, from HSE06's orbitals. To show the one k-point's error, which is probably smaller in the hybrids, PBEsol was also run on a 2×2×2 Monkhorst–Pack mesh. It leaves out the frozen core's polarisation at Ge and Si. No quadrupole coupling is given for Ge, as the field gradient there depends too much on the PAW file or on spin–orbit coupling. The calculation is scalar-relativistic, with no spin–orbit coupling, and so has no g shift and no orbital term. It has no vibrations either. Nuclear spins, moments and abundances are from EasySpin's table, after Stone (IAEA INDC(NDS)-0658 and 0650).", "lab_check": "For nuclei other than transition-metal guests' own, the method passed its check against 73 measured couplings of 45 centres: HSE06's median error in a coupling's size was 7%, with 65 within 30%. DD-PBE0's was 7%, r²SCAN's 10% and PBEsol's 19%. HSE06's median error in 16 measured quadrupole couplings' sizes was 8%, and 58 of 71 centres had the point group of their source's model. Signs weren't checked, and many of the measured values were read from abstracts or from others' tables. Another 8 measured centres have no finished calculation.", "known_error": "In tests in HSE06 on a few centres, the largest coupling of the atom with the most spin changed by up to 7% in a cell twice as large (5 centres, in SiC, AlN, Si₃N₄ and HfO₂), by up to 3% with a higher cutoff and finer grids (9 centres), and by under 1% when relaxed further (10). In the first two of those tests, weaker couplings changed by up to 11% and 6%. All of those were at the Γ point. For five more centres in smaller cells of InGaZnO₄, In₂O₃ and ZnO, three of them at a mean-value point, the higher cutoff and finer grids changed none by over 4%. In narrower gaps the spin reaches further, and the errors are larger: for Se⁺ in Si, in PBEsol, 512 sites on a mesh changed the nearest Si's coupling by about 20%, and a weaker one by over a factor of two. Each PAW file was tested on a few small radicals or free ions, against all-electron X2C in PySCF in the same functional, with the coupling's operator by our own code. Each isotope below has VASP's error in a for the worst test with s-like spin, and for the worst with pure p or d spin, whose a comes from polarisation alone, where there was such a test. Those errors are percentages of the all-electron HSE06 value, and a positive one lies on the side away from zero. With p or d spin, much of r²SCAN's and PBEsol's difference from HSE06 in a is this error in the core's treatment, so b and the atoms' spins compare the functionals more fairly. The field gradients weren't tested in that way. Quadrupole couplings of B, Zn, Ga, Ge and In may be somewhat off. Searching 61 defects again, with three times the random moves, found a lower state at 7 of their 183 stable charges (4%).", "definitions": "Couplings are for H = S·A·I, with the state's whole spin S, and include the sign of the isotope's magnetic moment. The isotropic part a is the contact term. The axial part b is half of the dipolar principal value of largest size, so an axial tensor has a + 2b along its axis and a − b across it. At g = 2, 28.0 MHz splits a line by 1 mT. Vzz is the electric field gradient's principal value of largest size, and η is |Vxx − Vyy|/|Vzz|. In the methods other than HSE06, b and Vzz are from the principal values whose axes lie nearest to HSE06's. An atom's spin is the net spin, in electrons, of all the space that is nearer to it than to any other atom, so a vacancy's is shared among its neighbours. The parts by angular momentum are those within its PAW sphere, which misses much of a diffuse orbital and can take in some of a neighbour's. Places are in Å from the defect's middle. They and the axes are in the Cartesian frame of the primitive cell below. A small v is a vacancy.", "notes": ["In PBEsol the largest coupling of the atom with the most spin differs between the one k-point and the mesh by 34% of the larger, so the other methods' values may be rough too."], "structure_in_HSE06": {"in_words": "One Ge lies on a 4-fold site of Si, with 3 Si at 2.40 to 2.44 Å. A 4-fold site of Si is empty, 2.18 Å from the Ge.", "atoms_as_element_x_y_z_spin": ["Ge 0.64 0.64 0.60 0.06", "Si 0.72 -1.92 -1.94 0.02", "Si -1.92 0.72 -1.94 0.02", "Si -2.02 -2.02 0.78 0.53", "Si 2.09 2.09 -0.66 0.03", "Si 2.04 -0.69 2.08 0.00", "Si -0.69 2.04 2.08 0.00"]}, "spin_on_all_atoms_by_element": {"HSE06": {"Ge": 0.06, "Si": 0.94}, "DD-PBE0": {"Ge": 0.06, "Si": 0.94}, "r²SCAN": {"Ge": 0.06, "Si": 0.94}, "PBEsol": {"Ge": 0.08, "Si": 0.92}, "PBEsol on the mesh": {"Ge": 0.09, "Si": 0.92}}, "isotopes": {"⁷³Ge": {"I": "9/2", "γ/2π_MHz/T": -1.49, "Q_barn": -0.19, "natural_abundance_percent": 7.73, "tests_on_radicals": {"with s-like spin": {"all_electron_a_in_HSE06_MHz": -209, "VASP's_error_percent": {"HSE06": 1, "r²SCAN": -2, "PBEsol": 1}}, "with pure p spin": {"all_electron_a_in_HSE06_MHz": -60.2, "VASP's_error_percent": {"HSE06": -3, "r²SCAN": -14, "PBEsol": 0}}, "VASP's_error_in_b_in_HSE06_percent": 1}}, "²⁹Si": {"I": "1/2", "γ/2π_MHz/T": -8.465, "natural_abundance_percent": 4.6832, "tests_on_radicals": {"with s-like spin": {"all_electron_a_in_HSE06_MHz": -416, "VASP's_error_percent": {"HSE06": 1, "r²SCAN": -5, "PBEsol": 2}}, "with pure p spin": {"all_electron_a_in_HSE06_MHz": -145, "VASP's_error_percent": {"HSE06": 3, "r²SCAN": -15, "PBEsol": 8}}, "VASP's_error_in_b_in_HSE06_percent": -1}}}, "about_the_shells": "No symmetry was imposed on the runs. The approximate point group has those of the crystal's operations that keep the nearby atoms within 0.07 Å (0.2 Å in a flexible network, if its bonds match), and the main spins and their couplings within 15%, in HSE06 or on a mesh if one was run. Spins and tensors are averaged over it, since the supercell and its k-point often have less symmetry than the defect. Where they split like nuclei by more than that, the group found is too low. A shell is the nuclei of one element that lie about as far from the defect's middle and whose principal values match within about 5% of the largest, by symmetry or by chance. Its values are their mean, and its place, neighbours and axis are those of one of them. Only the defect's own atoms, those with the most spin and the most strongly coupled are given, and none that lies nearly as close to the defect's image in the next cell. The values are for one frozen structure, whose spin can be gathered on fewer atoms than ESR finds. A real centre that hops or tunnels between like distortions shows their average, and one on another of the host's sites may differ.", "approximate_point_group": "Cs", "shells": [{"nucleus": "⁷³Ge", "count": 1, "role": "the defect's own", "place_Å": "0.64 0.64 0.60", "from_the_nearest_atom_with_the_most_spin_Å": 3.78, "neighbours": "3 Si at 2.40 to 2.44 Å", "spin_on_each_atom": {"HSE06": 0.058, "DD-PBE0": 0.056, "r²SCAN": 0.064, "PBEsol": 0.078, "PBEsol on the mesh": 0.086}, "spin_in_its_sphere_in_HSE06": {"s": 0.008, "p": 0.022, "d": 0.001}, "isotropic_a_MHz": {"HSE06": -28.2, "DD-PBE0": -29.4, "r²SCAN": -34.0, "PBEsol": -46.1, "PBEsol on the mesh": -51.1}, "axial_b_MHz": {"HSE06": -2.5, "DD-PBE0": -2.43, "r²SCAN": -2.89, "PBEsol": -3.42, "PBEsol on the mesh": -3.5}, "principal_values_in_HSE06_MHz": [-33.2, -26.1, -25.3], "axis_of_b_in_HSE06": "0.64 0.64 0.44"}, {"nucleus": "²⁹Si", "count": 1, "role": "the one with the most spin in HSE06", "caution": "Some of these results are doubtful; see the notes after them.", "place_Å": "-2.02 -2.02 0.78", "neighbours": "3 Si at 2.34 Å", "spin_on_each_atom": {"HSE06": 0.532, "DD-PBE0": 0.483, "r²SCAN": 0.524, "PBEsol": 0.391, "PBEsol on the mesh": 0.261}, "spin_in_its_sphere_in_HSE06": {"s": 0.04, "p": 0.176, "d": -0.002}, "isotropic_a_MHz": {"HSE06": -341, "DD-PBE0": -308, "r²SCAN": -372, "PBEsol": -273, "PBEsol on the mesh": -182}, "axial_b_MHz": {"HSE06": -56.0, "DD-PBE0": -51.3, "r²SCAN": -55.3, "PBEsol": -41.0, "PBEsol on the mesh": -27.0}, "principal_values_in_HSE06_MHz": [-453, -285, -285], "axis_of_b_in_HSE06": "0.58 0.58 -0.57", "notes_on_the_results": {"caution": ["Between the one k-point and the mesh, PBEsol differs by over a third in this shell's largest hyperfine coupling, so every method is rough there."]}}, {"nucleus": "²⁹Si", "count": 1, "place_Å": "-4.74 -4.74 0.77", "from_the_nearest_atom_with_the_most_spin_Å": 3.84, "neighbours": "4 Si at 2.35 to 2.36 Å", "spin_on_each_atom": {"HSE06": 0.037, "DD-PBE0": 0.037, "r²SCAN": 0.037, "PBEsol": 0.035, "PBEsol on the mesh": 0.021}, "spin_in_its_sphere_in_HSE06": {"s": 0.003, "p": 0.014, "d": 0.001}, "isotropic_a_MHz": {"HSE06": -27.5, "DD-PBE0": -25.5, "r²SCAN": -30.3, "PBEsol": -21.8, "PBEsol on the mesh": -19.2}, "axial_b_MHz": {"HSE06": -4.82, "DD-PBE0": -4.73, "r²SCAN": -4.84, "PBEsol": -4.22, "PBEsol on the mesh": -2.39}, "principal_values_in_HSE06_MHz": [-37.1, -23.1, -22.2], "axis_of_b_in_HSE06": "-0.58 -0.58 0.58"}, {"nucleus": "²⁹Si", "count": 2, "place_Å": "-2.01 -4.74 3.49", "from_the_nearest_atom_with_the_most_spin_Å": 3.84, "neighbours": "4 Si at 2.35 to 2.36 Å", "spin_on_each_atom": {"HSE06": 0.036, "DD-PBE0": 0.036, "r²SCAN": 0.036, "PBEsol": 0.033, "PBEsol on the mesh": 0.021}, "spin_in_its_sphere_in_HSE06": {"s": 0.003, "p": 0.013, "d": 0.001}, "isotropic_a_MHz": {"HSE06": -27.0, "DD-PBE0": -25.4, "r²SCAN": -29.9, "PBEsol": -23.7, "PBEsol on the mesh": -19.0}, "axial_b_MHz": {"HSE06": -4.66, "DD-PBE0": -4.56, "r²SCAN": -4.66, "PBEsol": -3.94, "PBEsol on the mesh": -2.37}, "principal_values_in_HSE06_MHz": [-36.4, -22.8, -21.9], "axis_of_b_in_HSE06": "0.59 0.57 -0.57"}, {"nucleus": "²⁹Si", "count": 2, "caution": "Some of these results are doubtful; see the notes after them.", "place_Å": "0.72 -1.92 -1.94", "from_the_nearest_atom_with_the_most_spin_Å": 3.86, "neighbours": "3 Si at 2.34 to 2.37 Å", "spin_on_each_atom": {"HSE06": 0.022, "DD-PBE0": 0.025, "r²SCAN": 0.019, "PBEsol": 0.018, "PBEsol on the mesh": 0.118}, "spin_in_its_sphere_in_HSE06": {"s": 0.003, "p": 0.004, "d": 0.001}, "isotropic_a_MHz": {"HSE06": -22.2, "DD-PBE0": -22.6, "r²SCAN": -27.1, "PBEsol": -15.5, "PBEsol on the mesh": -100}, "axial_b_MHz": {"HSE06": -1.88, "DD-PBE0": -2.06, "r²SCAN": -1.53, "PBEsol": -1.29, "PBEsol on the mesh": -11.4}, "principal_values_in_HSE06_MHz": [-26.0, -20.8, -19.8], "axis_of_b_in_HSE06": "0.75 -0.29 -0.59", "notes_on_the_results": {"caution": ["Between the one k-point and the mesh, PBEsol differs by over a third in this shell's largest hyperfine coupling, so every method is rough there."]}}, {"nucleus": "²⁹Si", "count": 1, "place_Å": "2.09 2.09 -0.66", "from_the_nearest_atom_with_the_most_spin_Å": 5.99, "neighbours": "3 Si at 2.34 to 2.37 Å and 1 Ge at 2.40 Å", "spin_on_each_atom": {"HSE06": 0.028, "DD-PBE0": 0.03, "r²SCAN": 0.031, "PBEsol": 0.036, "PBEsol on the mesh": 0.021}, "spin_in_its_sphere_in_HSE06": {"s": 0.002, "p": 0.011}, "isotropic_a_MHz": {"HSE06": -14.1, "DD-PBE0": -13.3, "r²SCAN": -17.4, "PBEsol": -14.2, "PBEsol on the mesh": -13.3}, "axial_b_MHz": {"HSE06": -3.82, "DD-PBE0": -4.05, "r²SCAN": -4.08, "PBEsol": -4.88, "PBEsol on the mesh": -2.34}, "principal_values_in_HSE06_MHz": [-21.8, -10.5, -10.1], "axis_of_b_in_HSE06": "0.62 0.62 -0.48"}, {"nucleus": "²⁹Si", "count": 1, "place_Å": "-6.09 -6.09 -0.59", "from_the_nearest_atom_with_the_most_spin_Å": 5.92, "neighbours": "4 Si at 2.36 Å", "spin_on_each_atom": {"HSE06": 0.016, "DD-PBE0": 0.017, "r²SCAN": 0.017, "PBEsol": 0.017, "PBEsol on the mesh": 0.01}, "spin_in_its_sphere_in_HSE06": {"s": 0.001, "p": 0.006}, "isotropic_a_MHz": {"HSE06": -11.1, "DD-PBE0": -11.4, "r²SCAN": -13.0, "PBEsol": -13.3, "PBEsol on the mesh": -11.5}, "axial_b_MHz": {"HSE06": -2.01, "DD-PBE0": -2.08, "r²SCAN": -2.09, "PBEsol": -2.12, "PBEsol on the mesh": -0.97}, "principal_values_in_HSE06_MHz": [-15.2, -9.32, -8.94], "axis_of_b_in_HSE06": "0.62 0.62 0.47"}, {"nucleus": "²⁹Si", "count": 2, "place_Å": "-6.09 -0.65 4.85", "from_the_nearest_atom_with_the_most_spin_Å": 5.92, "neighbours": "4 Si at 2.36 Å", "spin_on_each_atom": {"HSE06": 0.015, "DD-PBE0": 0.015, "r²SCAN": 0.015, "PBEsol": 0.015, "PBEsol on the mesh": 0.009}, "spin_in_its_sphere_in_HSE06": {"s": 0.001, "p": 0.005}, "isotropic_a_MHz": {"HSE06": -11.1, "DD-PBE0": -11.4, "r²SCAN": -12.5, "PBEsol": -12.6, "PBEsol on the mesh": -11.2}, "axial_b_MHz": {"HSE06": -1.85, "DD-PBE0": -1.86, "r²SCAN": -1.85, "PBEsol": -1.67, "PBEsol on the mesh": -0.92}, "principal_values_in_HSE06_MHz": [-14.8, -9.42, -9.01], "axis_of_b_in_HSE06": "-0.62 0.49 0.62"}], "agreement_between_methods": {"about": "Each is against HSE06. The overlap is 1 − Σ|s − s′|/Σ(|s| + |s′|) over all atoms, and is 1 where their spins are the same. The counts and the mean are over the shells above that have a principal value of 5 MHz or more in HSE06, and the mean is of the changes' sizes, in the principal value whose axis lies nearest to that of HSE06's largest.", "DD-PBE0": {"overlap_of_the_atoms'_spins": 0.95, "shells_with_the_same_sign_of_a": "8 of 8", "same_strongest_shell": true, "mean_change_in_the_largest_principal_value_percent": 4}, "r²SCAN": {"overlap_of_the_atoms'_spins": 0.97, "shells_with_the_same_sign_of_a": "8 of 8", "same_strongest_shell": true, "mean_change_in_the_largest_principal_value_percent": 12}, "PBEsol": {"overlap_of_the_atoms'_spins": 0.84, "shells_with_the_same_sign_of_a": "8 of 8", "same_strongest_shell": true, "mean_change_in_the_largest_principal_value_percent": 22}}, "host_crystal": {"space_group": "Fd-3m", "primitive_cell_Å": ["0.0000 2.7221 -2.7221", "-2.7221 -2.7221 0.0000", "0.0000 2.7221 2.7221"], "supercell_matrix": [[-3, -6, -3], [-3, 0, 3], [-3, 0, -3]], "nearest_image_Å": 16.3}, "run_times": ["a rough start in PBEsol or PBEsol+U, an HSE06 relaxation, and the couplings in HSE06 and then in the three other methods, and in PBEsol on a mesh, in VASP (215 atoms): 2,855 s on 32 vCPUs (AMD EPYC)."]}